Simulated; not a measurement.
{"formula": "Sr6RhAg2", "space_group": "P2_1/c", "property": "plasma frequency and Fermi velocity", "method": {"name": "r²SCAN", "program": "The DFT code and BoltzTraP2 26.3.1", "known_error": "In our tests on 28 metals, its plasma frequencies missed the measured ones by 13% in the median and were mostly too high, most of all in the magnets Fe and FeSn, at 1.7 and 2.6 times the measured."}, "notes": ["BoltzTraP2 interpolated the bands from 1728 irreducible k-points. The sums over the Fermi surface are at 300 K, without spin–orbit coupling. The plasma frequency is Drude's, unscreened. All electrons are taken to have one mean free path λ, which isn't calculated. Correlations that make electrons heavier are left out."], "structure": {"cell": {"a": 7.472, "b": 8.452, "c": 13.216, "beta": 123.96}, "sites": [["Sr", "4e", 0.1072, 0.0381, 0.2463], ["Sr", "4e", 0.2206, 0.6923, 0.0633], ["Sr", "4e", 0.3885, 0.1664, 0.0634], ["Rh", "2a", 0, 0, 0], ["Ag", "4e", 0.295, 0.1151, 0.7436]], "relaxed_in": "r²SCAN", "starting_structure": "a calculated one from the Alexandria database"}, "values": {"plasma_frequency_eV": 1.97, "rms_fermi_velocity_1e5_m_per_s": 3.16, "resistivity_times_mean_free_path_1e-16_ohm_m2": 43.8, "lowest_plasma_frequency_eV": 1.55, "highest_plasma_frequency_eV": 2.17, "resistivity_times_mean_free_path_along_best_axis_1e-16_ohm_m2": 36.5, "resistivity_times_mean_free_path_along_worst_axis_1e-16_ohm_m2": 66.2}, "ground_state": {"method": "r²SCAN", "program": "dft", "energy_above_hull_meV_per_atom": 17, "magnetic_order": "none"}, "notes_on_the_results": {"notes": ["The plasma frequency is 2.17 eV along b, 2.12 at 4° from [10−1] and 1.55 at 23° from the normal to the bc plane, with a root mean square of 1.97. On their own k-mesh, these sums have 0.57 states per eV and atom at the Fermi level.", "The resistivity times λ is 36.5 × 10⁻¹⁶ Ω m² along b, 38.5 at 19° from c and 66.2 at 19° from the normal to the bc plane, with a harmonic mean of 43.8."]}, "run_times": {"this_property": ["r²SCAN single point with band energies, 10 runs (18 atoms, 72 k-points): from 23 s (bands at 40 k-points) to 1.7 min (bands at 864 k-points) on 16 vCPUs (AMD EPYC), summing to 11 min.", "BoltzTraP2, band interpolation and Boltzmann transport, 5 runs (18 atoms, 10 bands): from 2 s (40 irreducible k-points) to 15 s (1,728 irreducible k-points) on 4 vCPUs (AMD EPYC), summing to 27 s.", "Together these used 2.9 vCPU-hours."]}}